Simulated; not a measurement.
{"formula": "K2UO4", "space_group": "I4/mmm", "property": "point defect", "of": {"defect": "interstitial O"}, "method": {"name": "r²SCAN supercell at one k-point, searched from several starting structures in PBEsol, corrected for its size, and set against HSE06's band edges", "program": "VASP 6.6.1, with our DFT code for the band edges and the permittivity, and pydefect 0.10.1 for the correction"}, "notes": ["Charges from 0 to −2 were calculated, in a supercell of 49 atoms whose images lie 9.5 Å apart. There, at one mean-value k-point, away from Γ, VASP relaxed nine defect structures with PBEsol, and then, with r²SCAN, the best at each charge that the defect held. A relaxation stops, often at its first step in the second functional, once it is predicted to gain under 4 meV more in the first or 8 meV in the second, and that gain is counted. One that runs out of steps may have up to 50 meV left. The size correction (after Kumagai and Oba) uses a static permittivity of 6.1 to 14.8 by axis.", "Only its likeliest places were calculated, so a lower one may have been missed. Only the nearest neighbours are listed, so longer bonds may be left out. HSE06 often makes so wide a gap too narrow, by a few tenths of an eV or, in the widest, by over 2 eV, so levels may lie further from one edge or both than is given, and one just inside the true gap may be missed. The edges' error also passes into the formation energies of charged states, and of those with a shallow or localised carrier.", "The remaining notes are on the crystal's structure and ground state.", "Where empty 5f levels set the gap, that in r²SCAN can be far narrower than a hybrid functional's, and we haven't tested it against measurement.", "With spin–orbit coupling a gap in r²SCAN is usually too narrow, so it needn't be nearer the real one than the gap without."], "caution": "Some of these results are doubtful; see the notes after them.", "structure": {"cell": {"a": 4.34, "c": 13.2}, "sites": [["K", "4e", 0, 0, 0.3491], ["U", "2a", 0, 0, 0], ["O", "4c", 0, 0.5, 0], ["O", "4e", 0, 0, 0.146]], "relaxed_in": "r²SCAN", "starting_structure": "a measured one from the Crystallography Open Database"}, "values": {"host_band_gap_eV": 3.92, "stable_charges": [0, -2], "further_charges_may_be_stable": true, "transition_levels": [{"charges": "0/-2", "above_valence_band_eV": 2.97, "below_conduction_band_eV": 0.95}], "formation_energy_with_fermi_level_at_valence_band_top_eV": {"0": 1.7, "-1": 5.2, "-2": 7.64}, "formation_energy_with_fermi_level_in_mid_gap_eV": 1.7, "growth_for_these_energies": {"favours_the_defect": "most", "chemical_potentials_from_elements_at_0_K_eV": {"O": -1.1}, "in_equilibrium_with": ["O₂ gas at 1000 K and 1 bar"]}, "opposite_growth": {"chemical_potentials_from_elements_at_0_K_eV": {"O": -3.18}, "in_equilibrium_with": ["solid K₄UO₅ from the Materials Project", "solid KUO₃ from the Materials Project"], "adds_to_formation_energy_eV": 2.08}}, "ground_state": {"method": "r²SCAN", "program": "our DFT code", "energy_above_hull_meV_per_atom": 0, "magnetic_order": "none"}, "notes_on_the_results": {"notes": ["Aligned by the mean electrostatic potential, HSE06's valence-band top lies 0.82 eV below r²SCAN's, and its conduction-band bottom 0.86 eV above r²SCAN's, whose gap is 2.24 eV with the supercell's settings. These values leave out spin–orbit coupling, which narrows the ground state's gap by 0.57 eV. Unless it is said below, a deep level stays put while those edges move, so its depth changes by that edge's shift.", "The level (0/−2) takes more than one electron at once (negative U), and there the charge −1 lies 0.53 eV higher.", "At a charge of −2, it has 2 U at 2.12 to 2.36 Å, 1 O at 2.43 Å and 2 K at 2.61 Å, and one O atom has moved 1.2 Å away from it. At a charge of 0, it has 1 O at 1.47 Å, and one O atom has moved 0.8 Å away from it.", "From its element at 0 K, whatever else that would form, it costs 1.10 eV less.", "Much of the conduction-band bottom lies on U, whose 5f levels r²SCAN misplaces, so the defect's levels are less sure than usual. No run was made at a positive charge, since the search stops where PBEsol shows no level of the defect's own for more holes, so such a state isn't ruled out.", "O₂ is taken as no richer than at 1000 K and 1 bar, and all else is at 0 K. With the Fermi level less than 0.10 eV below the conduction-band bottom its energy is below zero, so it would form until it had pushed the Fermi level back."], "on_the_method": {"known_error": "This sort of defect wasn't checked systematically, but donors' levels deeper than 0.1 eV were 0.4 eV from measured ones on average, and anion vacancies' 0.6 eV; formation energies were 0.5 eV off for Schottky and Frenkel pairs, nearly all in halides, and a like calculation of neutral oxygen vacancies was 0.8 eV off."}}, "run_times": {"this_property": ["Our DFT code, r²SCAN single point (7 atoms, 72 k-points): 5 s on 4 vCPUs (AMD EPYC).", "Our DFT code, HSE06 single point (7 atoms, 72 k-points): 16 s on 16 vCPUs (AMD EPYC).", "Our DFT code, r²SCAN single point with band energies (7 atoms, 147 k-points, bands at 4 k-points): 8 s on 4 vCPUs (AMD EPYC).", "Our DFT code, r²SCAN DFPT Γ-point phonons, permittivity and Born charges with their ground state (7 atoms, 147 k-points, 256-point k-mesh for the field's response in a reduced basis, 576-point k-mesh for the sum of the electric susceptibility): 1.9 min on 16 vCPUs (AMD EPYC).", "pydefect, finite-size charge corrections, 6 runs: 2 to 3 s each on 4 vCPUs (AMD EPYC), summing to 17 s.", "Its runs, timed or not, include those on the perfect crystal, and any on an element, but not those behind its hull of competing phases."]}}